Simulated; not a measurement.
{"formula": "MgCr4O8", "space_group": "R-3m", "property": "plasma frequency and Fermi velocity", "method": {"name": "r²SCAN+U (U = 1 eV on Cr)", "program": "The DFT code and BoltzTraP2 26.3.1", "known_error": "In our tests on 28 metals, its plasma frequencies missed the measured ones by 13% in the median and were mostly too high, most of all in the magnets Fe and FeSn, at 1.7 and 2.6 times the measured."}, "notes": ["BoltzTraP2 interpolated the bands from 213 irreducible k-points. The sums over the Fermi surface are at 300 K, without spin–orbit coupling. The plasma frequency is Drude's, unscreened. All electrons are taken to have one mean free path λ, which isn't calculated. Correlations that make electrons heavier are left out.", "These figures depend on the U, and this method can leave a real Mott insulator metallic.", "These are the figures of the magnetic order that is given, and can change much with that order.", "The remaining notes are on the crystal's structure and ground state.", "r²SCAN+U can choose the wrong magnetic order, or give one to a crystal that really has none."], "caution": "Some of these results are doubtful; see the notes after them.", "structure": {"cell": {"a": 5.854, "c": 29.025}, "sites": [["Mg", "6c", 0, 0, 0.0635], ["Cr", "6c", 0, 0, 0.25], ["Cr", "9d", 0.5, 0, 0.5], ["Cr", "9e", 0.5, 0, 0], ["O", "6c", 0, 0, 0.1304], ["O", "6c", 0, 0, 0.3637], ["O", "18h", 0.1417, 0.8583, 0.2032], ["O", "18h", 0.1524, 0.8476, 0.7065]], "relaxed_in": "r²SCAN+U (U = 1 eV on Cr)", "starting_structure": "a calculated one from the Open Quantum Materials Database"}, "values": {"plasma_frequency_eV": 0.67, "rms_fermi_velocity_1e5_m_per_s": 1.23, "resistivity_times_mean_free_path_1e-16_ohm_m2": 148, "lowest_plasma_frequency_eV": 0.05, "highest_plasma_frequency_eV": 0.81, "resistivity_times_mean_free_path_along_best_axis_1e-16_ohm_m2": 99.2, "resistivity_times_mean_free_path_along_worst_axis_1e-16_ohm_m2": null, "spin_polarisation_of_current_percent": -29}, "ground_state": {"method": "r²SCAN+U", "program": "dft", "energy_above_hull_meV_per_atom": 98, "magnetic_order": "ferrimagnetic", "kind_of_order_is_decided_in_this_method": false}, "notes_on_the_results": {"notes": ["The plasma frequency is 0.81 eV in the ab plane and 0.05 along c, with a root mean square of 0.67.", "The resistivity times λ is 99.2 × 10⁻¹⁶ Ω m² in the ab plane and 17000 along c, with a harmonic mean of 148. A product of over 999 isn't given as a value, since it is only rough, and the k-mesh's noise can make it far too low.", "The mean plasma frequency is 0.40 eV for the majority spin and 0.53 eV for the minority spin, which add in squares. In these sums the two spins have 0.08 and 0.04 states per eV and atom, with root-mean-square velocities of 0.92 and 1.65 × 10⁵ m/s. With one relaxation time, the current's spin polarisation is 29%, in favour of the minority spin.", "A plasma frequency under 0.2 eV may be mostly the k-mesh's noise.", "In this method it has few carriers, whose number rests on a slight overlap of the bands, so these figures are only rough.", "The remaining notes are on the crystal's structure and ground state.", "The magnetic order is undecided, since the lowest states are too close to rank with confidence.", "The crystal comes out as a metal with its U, which suits insulators: a U favours moments, and an order of charges or orbitals that would open a gap can be missed."]}, "run_times": {"this_property": ["r²SCAN+U single point with band energies, 5 runs (26 atoms, 338 k-points, spin-polarised): from 40 s (bands at 35 k-points) to 2.1 min (bands at 320 k-points) on 16 vCPUs (AMD EPYC), summing to 5.9 min.", "BoltzTraP2, band interpolation and Boltzmann transport, 3 runs (26 atoms, 8 bands): from 4 s (35 irreducible k-points) to 4 s (213 irreducible k-points) on 4 vCPUs (AMD EPYC), summing to 12 s.", "Together these used 96 vCPU-minutes."]}}